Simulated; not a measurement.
{"material": "amorphous Hf₇₅Ti₁₆Sr₉ oxide", "nominal_atomic_percent": {"Hf": 25.77, "O": 65.64, "Sr": 3.09, "Ti": 5.5}, "how_its_cells_were_made": "The learned potential PET-MAD-S 1.6 cooled 6 melts of about 101 atoms (starting temperature 4100 to 4400 K) at 91 to 96 K/ps, with its pressure corrected to DFT's, to 45% of their starting temperature, and then to 300 K in a few ps. VASP, in r²SCAN+rVV10 without spin, then relaxed each glass's atoms and volume at 0 K. Springs kept the hot anions from pairing. So fast a quench leaves more disorder than a real glass has, and the composition may really crystallise or unmix.", "cell": "Number 5 of 6. One cell's values scatter about the glass's.", "atoms_in_the_cell": {"Hf": 26, "O": 67, "Sr": 3, "Ti": 6}, "structure": {"method": "A learned potential's quench, last relaxed in r²SCAN+rVV10 by our DFT code.", "cubic_cell_side_angstrom": 10.827, "positions_angstrom": {"Hf": [[9.98, 4.03, 9.85], [9.26, 4.91, 2.33], [5.33, 0.27, 10.15], [7.9, 2.06, 7.23], [8.64, 9.78, 9.32], [9.73, 2.72, 4.73], [7.41, 5.38, 5.19], [1.21, 2.56, 1.52], [9.8, 10.55, 2.24], [8.13, 1.89, 0.22], [9.83, 7.69, 0.67], [10.29, 10.73, 6.24], [7.24, 0.64, 3.81], [4.59, 9.06, 4.9], [4.45, 2.33, 1.79], [1.68, 8.42, 6.06], [4.46, 6.24, 2.99], [8.31, 6.69, 8.84], [4.79, 2.74, 7.8], [6.66, 8.25, 1.63], [2.59, 3.79, 9.78], [7.37, 8.78, 6.28], [1.81, 6.05, 1.0], [9.18, 7.8, 3.87], [4.84, 3.4, 4.73], [1.77, 2.76, 6.58]], "O": [[6.61, 5.83, 8.95], [2.23, 7.8, 8.03], [8.52, 3.83, 0.79], [7.93, 9.51, 2.86], [8.24, 1.12, 2.05], [1.87, 1.8, 10.57], [5.24, 8.15, 3.27], [3.24, 7.2, 1.7], [10.53, 3.34, 2.86], [0.88, 0.49, 2.23], [7.92, 4.14, 3.65], [3.78, 2.1, 6.05], [9.52, 5.87, 4.38], [4.41, 9.58, 9.07], [3.01, 7.25, 4.85], [3.32, 10.23, 3.68], [5.53, 1.74, 3.5], [9.71, 9.87, 0.37], [10.79, 6.2, 1.84], [10.05, 0.28, 8.81], [5.79, 6.43, 1.53], [0.75, 4.25, 0.29], [6.3, 10.16, 5.06], [5.47, 8.07, 6.41], [0.94, 9.94, 4.92], [10.26, 2.0, 0.07], [8.77, 4.06, 6.18], [7.71, 1.95, 5.18], [3.05, 4.31, 5.23], [3.0, 3.62, 1.02], [9.26, 9.05, 5.43], [9.95, 8.1, 9.27], [3.26, 9.73, 6.43], [2.97, 3.86, 7.76], [2.75, 5.73, 10.04], [8.44, 2.91, 9.08], [5.46, 5.42, 4.75], [4.79, 4.15, 2.77], [2.18, 5.37, 3.03], [9.92, 1.89, 6.62], [0.32, 9.23, 7.35], [10.11, 5.34, 8.23], [1.73, 10.15, 9.53], [6.14, 2.2, 0.54], [7.46, 8.5, 8.26], [2.71, 2.02, 2.96], [7.88, 8.12, 10.73], [8.44, 6.57, 6.75], [0.97, 1.74, 4.94], [1.52, 0.92, 7.51], [5.52, 9.49, 0.64], [7.4, 0.19, 10.21], [1.07, 7.78, 0.05], [0.63, 6.71, 5.83], [10.46, 8.69, 2.56], [9.29, 5.88, 10.5], [0.7, 3.08, 8.65], [7.37, 7.38, 4.65], [9.52, 0.64, 4.21], [8.26, 10.71, 7.12], [6.27, 1.44, 8.25], [0.48, 4.19, 5.64], [4.6, 3.56, 9.62], [8.4, 6.91, 2.12], [6.1, 3.57, 6.43], [3.83, 1.15, 8.76], [4.0, 0.73, 0.71]], "Sr": [[4.6, 7.14, 8.53], [2.9, 9.49, 1.19], [6.25, 4.67, 0.1]], "Ti": [[1.9, 0.52, 3.84], [10.07, 5.49, 6.43], [1.89, 5.56, 4.74], [3.08, 10.46, 8.16], [0.96, 8.52, 9.07], [0.68, 1.24, 9.28]]}}, "density": {"method": "The volume that VASP's r²SCAN+rVV10 gave after the learned potential's quench.", "known_error": "It was 4% from the measured density (root mean square) in 45 oxide glasses and dense films.", "g_per_cm3": 8.19}, "thermal_conductivity": {"method": "Calculated by the harmonic theory of Allen and Feldman, in r²SCAN+rVV10 without spin, by our plane-wave PAW DFT code. That relaxed the cell's atoms again at its volume, to 0.003 eV/Å, and found its force constants by perturbation theory, at 500 eV and Γ. They were interpolated to 4×4×4 wavevectors, with the long-ranged forces of the Born charges. A mode's diffusivity sums its couplings to the others by the heat flux, and we gave that sum's delta function a Gaussian's standard deviation of 1.1 meV, which is four spacings of the lower half of the modes. The modes have Bose–Einstein statistics, and the structure is frozen at every temperature. Anharmonicity, the long free paths of sound waves, any electrons' heat and a film's interfaces are left out.", "known_error": "It usually reads low, and it failed its check on films. For about 55 bulk oxide glasses at room temperature, it gave a median 0.8 of the measured value, and 0.65 to 1.1 for eight in ten. About a quarter of those were measured as diffusivities, which we multiplied by our own heat capacities. For 19 oxide and nitride films the median was 0.8 too, but that range was 0.5 to 1.6, and it predicted the changes between one laboratory's films no better than assuming none. In–Zn and In–Ga–Zn oxides read 0.45 to 0.75, and no oxide of Hf or Zr could be checked. Other temperatures are nearly unchecked, and the cold values can be much lower still, as Si₃N₄'s was at 100 K.", "at_300_k_w_per_m_k": 0.842, "along_x_y_and_z_at_300_k_w_per_m_k": [0.816, 0.847, 0.864], "by_temperature_w_per_m_k": {"100 K": 0.406, "150 K": 0.564, "200 K": 0.687, "250 K": 0.777, "300 K": 0.842, "400 K": 0.925, "500 K": 0.971, "600 K": 0.999}}, "dielectric_response": {"method": "Perturbation theory in r²SCAN+rVV10 by our DFT code, on a shifted 2×2×2 mesh, with the ions' part from the harmonic modes at Γ. One soft mode can dominate that part in a cell.", "known_error": "These weren't themselves checked against measurements. In 356 oxide cells both constants were a median 2% above those of a method in VASP, whose static constant erred by about 25% against measured oxides. That one was 1.6 to 1.8 times too high for five of nine films with much La or Zr, and only 0.4 to 0.6 of the four highest measured constants, those of Nb₂O₅, SrTa₂O₆, LaLuO₃ and a bismuth borate.", "electronic_dielectric_constant": 4.44, "static_dielectric_constant": 23.6, "mean_born_charges_e": {"Hf": 5.03, "O": -2.49, "Sr": 2.73, "Ti": 4.67}}, "run_times": ["r²SCAN+rVV10 relaxation, perturbation theory with a field and Allen–Feldman sums in our DFT code (102 atoms): 937 s on 16 vCPUs (AMD EPYC)."]}